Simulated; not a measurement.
{"material": "PbZrO₃/Ba₀.₅Ca₀.₅Hf₀.₇₅Ti₀.₂₅O₃ on Sr₀.₅Pb₀.₅Hf₀.₇₅Ti₀.₂₅O₃(001)", "family": "junctions of perovskite oxides", "design": {"substrate": "Sr0.5Pb0.5Hf0.75Ti0.25O3", "face": "001", "first": "PbZrO3", "second": "Ba0.5Ca0.5Hf0.75Ti0.25O3"}, "junction": "PbZrO₃/Ba₀.₅Ca₀.₅Hf₀.₇₅Ti₀.₂₅O₃ on Sr₀.₅Pb₀.₅Hf₀.₇₅Ti₀.₂₅O₃(001)", "structure": "perovskite", "substrate": "Sr₀.₅Pb₀.₅Hf₀.₇₅Ti₀.₂₅O₃", "face": "(001)", "method": {"program": "dft", "version": "0.2.0 for most permittivities and relaxations of superlattices", "settings": "PAW at 520 eV. Each layer is relaxed in r²SCAN as a strained bulk crystal. Its band edges are those of a dielectric-dependent hybrid, which is PBE0 with its share of exact exchange set once to the inverse of the layer's electronic permittivity in r²SCAN. r²SCAN adds the shifts from a finer k-mesh and from spin–orbit coupling. The potentials at the atoms of an r²SCAN superlattice line up the two layers, whose middles are held while the interfaces relax, and the barriers are the mean of its two interfaces'."}, "check_against_measurements": {"summary": "The barrier for holes was compared with five measured junctions (Schafranek et al., 2011; Treske et al., 2015; Baniecki et al., 2017; Kim et al., 2019; Hoffmann et al., 2026), which are too few for a verdict. Two of the five are photoemission values that their authors think 0.3 and 0.4 eV too small, and two more junctions were left out since laboratories disagree. Its mean error was 0.58 eV in a value, more than the measured values' mean size of 0.34 eV, and 0.43 eV in a change between two junctions, which beats predicting no change (0.73 eV) only through one of the five. Two barriers calculated as 1.1 eV were measured as 0.16 and 0.30 eV, and one calculated as −0.54 eV as 0.15 eV. HSE06, which hadn't been chosen beforehand, did better on the same five, with 0.37 eV in a value and 0.16 eV in a change. The barrier for electrons did worse than predicting no change, with a mean error of 1.2 eV on six junctions, whose values were derived from valence offsets and gaps, or from tunnelling fits that their authors call underestimates (Kim et al., 2017 and 2019; Cho et al., 2021). Alloys and the gaps are unchecked.", "properties": {"barrier for holes": {"bar": "missed, with too few cases, an error in a change of 0.43 eV, against a bar of 0.35 and 0.73 for predicting no change, and an error in a value of 0.58 eV, against a bar of 0.17", "least_change_taken_as_resolved": "0.75 eV"}}, "failed": {"barrier for electrons": "an error in a change of 0.83 eV, against a bar of 0.13 and 0.27 for predicting no change"}}, "warnings": "An alloy is one small ordered cell, the interfaces are undoped, and the atoms don't vibrate. Whether a layer could be grown, or would relax its strain, separate or take another structure, is untested. Each bulk layer keeps a centre of inversion, so a ferroelectric is calculated unpolarised. The superlattice's free planes can polarise. In five junctions with a titanate, barring their moves in the plane changed the r²SCAN line-up by up to 0.05 eV. Relaxed in the DFT code's r²SCAN, eleven alloys' lattice constants lay from 0.1% below to 0.8% above the interpolated ones, so an alloy's strains can be out by that much. Two B cations in equal amounts are in rock-salt order, whose gap may be far from a random alloy's. The layers share an AO plane at one interface and a BO₂ plane at the other, and the barriers are the mean of the two. Those planes leave no charge even where the cations' valences differ, so any electron gas is left out.", "definitions": "The barrier for electrons is the second layer's conduction edge less the first's, and that for holes is the first's valence edge less the second's. Of the four methods, the last is the result, and the only one that the check against measurements speaks of. The substrate only sets the lattice in the plane. Strain is positive under tension, against a lattice that in an alloy is interpolated linearly between calculated ones.", "barriers_from_the_first_layer_into_the_second_eV": {"r²SCAN": {"electrons": -0.745, "holes": 0.763}, "HSE06": {"electrons": -0.447, "holes": 1.045}, "dielectric-dependent hybrid": {"electrons": -0.317, "holes": 1.236}, "that hybrid with spin–orbit coupling": {"electrons": 0.047, "holes": 1.19}}, "calculated_alignment": "between straddling and staggered, as one barrier is under 0.1 eV", "layers": [{"material": "PbZrO₃", "is_an_ordered_model_of_an_alloy": false, "strains_along_the_cell_vectors_in_the_plane_percent": [-1.92, -1.92], "principal_strains_in_the_plane_percent": [-1.92, -1.92], "strain_along_the_growth_percent": 1.81, "mean_bonds_A": {"Zr–O": 2.097}, "mean_B_O_B_angles_degrees": {"in the plane": 154.5, "across the plane": 160.9}, "electronic_permittivity_r2scan": 5.95, "share_of_exact_exchange": 0.168, "orbitals_of_the_edges_r2scan": {"valence": {"O 2p": 0.756, "Pb 6s": 0.235}, "conduction": {"O 2s": 0.145, "O 2p": 0.088, "Zr 4s": 0.011, "Zr 5s": 0.011, "Zr 4d": 0.055, "Pb 6p": 0.686}}, "gap_eV": {"r²SCAN": 3.087, "HSE06": 3.651, "dielectric-dependent hybrid": 3.776, "that hybrid with spin–orbit coupling": 3.415}, "structure_before_relaxing_A": {"symbols": ["O", "O", "O", "O", "O", "O", "O", "O", "O", "O", "O", "O", "Zr", "Zr", "Zr", "Zr", "Pb", "Pb", "Pb", "Pb"], "cell": [[5.734, 0.0, 0.0], [0.0, 5.734, 0.0], [0.0, 0.0, 8.363511]], "positions": [[1.29015, 1.57685, -0.2091], [4.15715, 1.29015, 0.2091], [1.57685, 4.44385, -0.2091], [4.44385, 4.15715, 0.2091], [0.286683, 0.0, 2.090878], [2.580317, 2.867, 2.090878], [1.29015, 1.57685, 4.390856], [4.15715, 1.29015, 3.972655], [1.57685, 4.44385, 4.390856], [4.44385, 4.15715, 3.972655], [-0.286683, 0.0, 6.272633], [3.153683, 2.867, 6.272633], [0.0, 0.0, 0.0], [2.867, 2.867, 0.0], [0.0, 0.0, 4.181755], [2.867, 2.867, 4.181755], [2.867, 0.0, 2.090878], [0.0, 2.867, 2.090878], [2.867, 0.0, 6.272633], [0.0, 2.867, 6.272633]]}, "structure_after_relaxing_A": {"symbols": ["O", "O", "O", "O", "O", "O", "O", "O", "O", "O", "O", "O", "Zr", "Zr", "Zr", "Zr", "Pb", "Pb", "Pb", "Pb"], "cell": [[5.734, 0.0, 0.0], [0.0, 5.734, 0.0], [0.0, 0.0, 8.416859]], "positions": [[1.158518, 1.706697, 8.170828], [4.025518, 1.160303, 0.246031], [1.708482, 4.573697, 8.170828], [4.575482, 4.027303, 0.246031], [0.351124, 0.05125, 2.104215], [2.515876, 2.91825, 2.104215], [1.158518, 1.706697, 4.454461], [4.025518, 1.160303, 3.962399], [1.708482, 4.573697, 4.454461], [4.575482, 4.027303, 3.962399], [5.382876, -0.05125, 6.312645], [3.218124, 2.81575, 6.312645], [0.0, -0.0, -0.0], [2.867, 2.867, -0.0], [0.0, -0.0, 4.20843], [2.867, 2.867, 4.20843], [2.855104, -0.101913, 2.104215], [0.011896, 2.765087, 2.104215], [2.878896, 0.101913, 6.312645], [-0.011896, 2.968913, 6.312645]]}}, {"material": "Ba₀.₅Ca₀.₅Hf₀.₇₅Ti₀.₂₅O₃", "is_an_ordered_model_of_an_alloy": true, "strains_along_the_cell_vectors_in_the_plane_percent": [0.39, 0.39], "principal_strains_in_the_plane_percent": [0.39, 0.39], "strain_along_the_growth_percent": 0.5, "mean_bonds_A": {"Hf–O": 2.084, "Ti–O": 1.993}, "mean_B_O_B_angles_degrees": {"in the plane": 161.7, "across the plane": 158.8}, "electronic_permittivity_r2scan": 4.57, "share_of_exact_exchange": 0.219, "orbitals_of_the_edges_r2scan": {"valence": {"O 2p": 0.973, "Hf 4f": 0.006, "Ba 5p": 0.016}, "conduction": {"O 2p": 0.03, "Hf 5d": 0.208, "Ti 3d": 0.757}}, "gap_eV": {"r²SCAN": 3.105, "HSE06": 4.249, "dielectric-dependent hybrid": 4.696, "that hybrid with spin–orbit coupling": 4.653}, "structure_before_relaxing_A": {"symbols": ["O", "O", "O", "O", "O", "O", "O", "O", "O", "O", "O", "O", "Hf", "Hf", "Hf", "Ti", "Ba", "Ca", "Ba", "Ca"], "cell": [[5.734, 0.0, 0.0], [0.0, 5.734, 0.0], [0.0, 0.0, 8.05939]], "positions": [[1.29015, 1.57685, -0.201484], [4.15715, 1.29015, 0.201484], [1.57685, 4.44385, -0.201484], [4.44385, 4.15715, 0.201484], [0.2867, 0.0, 2.014847], [2.5803, 2.867, 2.014847], [1.29015, 1.57685, 4.231179], [4.15715, 1.29015, 3.82821], [1.57685, 4.44385, 4.231179], [4.44385, 4.15715, 3.82821], [-0.2867, 0.0, 6.044542], [3.1537, 2.867, 6.044542], [0.0, 0.0, 0.0], [2.867, 2.867, 0.0], [0.0, 0.0, 4.029695], [2.867, 2.867, 4.029695], [2.867, 0.0, 2.014847], [0.0, 2.867, 2.014847], [2.867, 0.0, 6.044542], [0.0, 2.867, 6.044542]]}, "structure_after_relaxing_A": {"symbols": ["O", "O", "O", "O", "O", "O", "O", "O", "O", "O", "O", "O", "Hf", "Hf", "Hf", "Ti", "Ba", "Ca", "Ba", "Ca"], "cell": [[5.734, 0.0, 0.0], [0.0, 5.734, 0.0], [-0.034112, 0.019467, 8.118039]], "positions": [[1.137254, 1.717397, 7.727271], [4.069858, 1.205493, -0.040624], [1.63003, 4.547974, 8.158663], [4.562634, 4.03607, 0.390767], [0.148692, 0.383785, 2.03863], [2.562468, 2.685483, 2.09495], [1.318402, 1.609258, 4.367169], [4.192051, 1.430675, 4.098746], [1.507836, 4.322792, 4.019292], [4.381486, 4.144209, 3.750869], [5.551195, -0.364318, 6.079409], [3.13742, 3.067984, 6.023089], [-0.0, 0.0, 0.0], [2.867, 2.867, -0.0], [-0.017056, 0.009734, 4.059019], [2.849944, 2.876734, 4.059019], [2.908281, -0.032515, 2.074734], [0.094345, 2.815744, 2.143972], [2.791607, 0.051982, 6.043305], [-0.128458, 2.937723, 5.974067]]}}], "superlattice": {"thicknesses_A": {"Ba₀.₅Ca₀.₅Hf₀.₇₅Ti₀.₂₅O₃": 22.3, "PbZrO₃": 27.4}, "atoms_held": [1, 3, 6, 8, 11, 14, 17, 20, 23, 26, 29, 31, 34, 36, 39, 42, 45, 48, 51, 53, 56, 59, 63, 66, 70, 73, 76, 79, 82, 85, 89, 92, 95, 98, 102, 105, 108, 111, 115, 118], "structure_before_relaxing_A": {"symbols": ["O", "O", "O", "O", "O", "O", "O", "O", "O", "O", "O", "O", "O", "O", "O", "O", "O", "O", "O", "O", "O", "O", "O", "O", "O", "O", "O", "O", "O", "O", "O", "O", "O", "Hf", "Hf", "Hf", "Hf", "Hf", "Hf", "Hf", "Hf", "Ti", "Ti", "Ti", "Ba", "Ba", "Ba", "Ca", "Ca", "Ca", "Ba", "Ba", "Ca", "Ca", "Ca", "O", "O", "O", "O", "O", "O", "O", "O", "O", "O", "O", "O", "O", "O", "O", "O", "O", "O", "O", "O", "O", "O", "O", "O", "O", "O", "O", "O", "O", "O", "O", "O", "O", "O", "O", "O", "O", "O", "O", "Zr", "Zr", "Zr", "Zr", "Zr", "Zr", "Zr", "Zr", "Zr", "Zr", "Zr", "Zr", "Zr", "Pb", "Pb", "Pb", "Pb", "Pb", "Pb", "Pb", "Pb", "Pb", "Pb", "Pb", "Pb", "Pb"], "cell": [[5.734, 0.0, 0.0], [0.0, 5.734, 0.0], [-0.093808, 0.053534, 49.679399]], "positions": [[1.077558, 1.751464, 49.288631], [1.137254, 1.717397, 7.727271], [1.103142, 1.736864, 15.84531], [4.035746, 1.22496, 8.077415], [4.001634, 1.244427, 16.195454], [1.664142, 4.528507, 0.040624], [1.63003, 4.547974, 8.158663], [1.595918, 4.567441, 16.276702], [4.528522, 4.055537, 8.508806], [4.49441, 4.075004, 16.626845], [0.148692, 0.383785, 2.03863], [0.11458, 0.403252, 10.156669], [0.080468, 0.422719, 18.274708], [2.562468, 2.685483, 2.09495], [2.528356, 2.70495, 10.212989], [2.494244, 2.724417, 18.331028], [1.318402, 1.609258, 4.367169], [1.28429, 1.628725, 12.485208], [1.250178, 1.648192, 20.603247], [4.192051, 1.430675, 4.098746], [4.157939, 1.450142, 12.216785], [4.123827, 1.469609, 20.334824], [1.507836, 4.322792, 4.019292], [1.473724, 4.342259, 12.137331], [1.439612, 4.361726, 20.25537], [4.381486, 4.144209, 3.750869], [4.347374, 4.163676, 11.868908], [4.313262, 4.183143, 19.986947], [5.551195, 5.369682, 6.079409], [5.517083, 5.389149, 14.197448], [3.13742, 3.067984, 6.023089], [3.103308, 3.087451, 14.141128], [3.069196, 3.106918, 22.259167], [0.0, -0.0, 0.0], [5.699888, 0.019467, 8.118039], [5.665776, 0.038934, 16.236078], [2.832888, 2.886467, 8.118039], [2.798776, 2.905934, 16.236078], [5.716944, 0.009734, 4.059019], [5.682832, 0.029201, 12.177058], [5.64872, 0.048668, 20.295097], [2.849944, 2.876734, 4.059019], [2.815832, 2.896201, 12.177058], [2.78172, 2.915668, 20.295097], [2.908281, 5.701485, 2.074734], [2.874169, 5.720952, 10.192773], [2.840057, 5.740419, 18.310812], [0.094345, 2.815744, 2.143972], [0.060233, 2.835211, 10.262011], [0.026121, 2.854678, 18.38005], [2.791607, 0.051982, 6.043305], [2.757495, 0.071449, 14.161344], [5.605542, 2.937723, 5.974067], [5.57143, 2.95719, 14.092106], [5.537318, 2.976657, 22.210145], [1.06471, 1.760231, 24.182791], [1.06471, 1.760231, 32.59965], [1.06471, 1.760231, 41.016509], [3.93171, 1.213837, 24.674853], [3.93171, 1.213837, 33.091712], [3.93171, 1.213837, 41.508571], [4.025518, 1.160303, 0.246031], [1.614674, 4.627231, 24.182791], [1.614674, 4.627231, 32.59965], [1.614674, 4.627231, 41.016509], [4.481674, 4.080837, 24.674853], [4.481674, 4.080837, 33.091712], [4.481674, 4.080837, 41.508571], [4.575482, 4.027303, 0.246031], [0.257316, 0.104784, 26.533037], [0.257316, 0.104784, 34.949896], [0.257316, 0.104784, 43.366755], [2.422068, 2.971784, 26.533037], [2.422068, 2.971784, 34.949896], [2.422068, 2.971784, 43.366755], [1.06471, 1.760231, 28.883283], [1.06471, 1.760231, 37.300142], [1.06471, 1.760231, 45.717001], [3.93171, 1.213837, 28.391221], [3.93171, 1.213837, 36.80808], [3.93171, 1.213837, 45.224939], [1.614674, 4.627231, 28.883283], [1.614674, 4.627231, 37.300142], [1.614674, 4.627231, 45.717001], [4.481674, 4.080837, 28.391221], [4.481674, 4.080837, 36.80808], [4.481674, 4.080837, 45.224939], [5.289068, 5.736284, 22.324608], [5.289068, 5.736284, 30.741467], [5.289068, 5.736284, 39.158326], [5.289068, 5.736284, 47.575185], [3.124316, 2.869284, 30.741467], [3.124316, 2.869284, 39.158326], [3.124316, 2.869284, 47.575185], [5.640192, 0.053534, 24.428822], [5.640192, 0.053534, 32.845681], [5.640192, 0.053534, 41.26254], [2.773192, 2.920534, 24.428822], [2.773192, 2.920534, 32.845681], [2.773192, 2.920534, 41.26254], [2.867, 2.867, -0.0], [5.640192, 0.053534, 28.637252], [5.640192, 0.053534, 37.054111], [5.640192, 0.053534, 45.47097], [2.773192, 2.920534, 28.637252], [2.773192, 2.920534, 37.054111], [2.773192, 2.920534, 45.47097], [2.761296, 5.685621, 26.533037], [2.761296, 5.685621, 34.949896], [2.761296, 5.685621, 43.366755], [5.652088, 2.818621, 26.533037], [5.652088, 2.818621, 34.949896], [5.652088, 2.818621, 43.366755], [2.785088, 0.155447, 22.324608], [2.785088, 0.155447, 30.741467], [2.785088, 0.155447, 39.158326], [2.785088, 0.155447, 47.575185], [5.628296, 3.022447, 30.741467], [5.628296, 3.022447, 39.158326], [5.628296, 3.022447, 47.575185]]}, "structure_after_relaxing_A": {"symbols": ["O", "O", "O", "O", "O", "O", "O", "O", "O", "O", "O", "O", "O", "O", "O", "O", "O", "O", "O", "O", "O", "O", "O", "O", "O", "O", "O", "O", "O", "O", "O", "O", "O", "Hf", "Hf", "Hf", "Hf", "Hf", "Hf", "Hf", "Hf", "Ti", "Ti", "Ti", "Ba", "Ba", "Ba", "Ca", "Ca", "Ca", "Ba", "Ba", "Ca", "Ca", "Ca", "O", "O", "O", "O", "O", "O", "O", "O", "O", "O", "O", "O", "O", "O", "O", "O", "O", "O", "O", "O", "O", "O", "O", "O", "O", "O", "O", "O", "O", "O", "O", "O", "O", "O", "O", "O", "O", "O", "O", "Zr", "Zr", "Zr", "Zr", "Zr", "Zr", "Zr", "Zr", "Zr", "Zr", "Zr", "Zr", "Zr", "Pb", "Pb", "Pb", "Pb", "Pb", "Pb", "Pb", "Pb", "Pb", "Pb", "Pb", "Pb", "Pb"], "cell": [[5.734, 0.0, 0.0], [0.0, 5.734, 0.0], [-0.093808, 0.053534, 49.679399]], "positions": [[1.075968, 1.752808, 49.491319], [1.137254, 1.717397, 7.727271], [1.097518, 1.743921, 15.847889], [4.035746, 1.22496, 8.077415], [4.00528, 1.252551, 16.228829], [1.702953, 4.576989, -0.123119], [1.63003, 4.547974, 8.158663], [1.605251, 4.579264, 16.275022], [4.528522, 4.055537, 8.508806], [4.49086, 4.078591, 16.62741], [0.132242, 0.322376, 2.030611], [0.11458, 0.403252, 10.156669], [0.105893, 0.415226, 18.295657], [2.556235, 2.740976, 2.108639], [2.528356, 2.70495, 10.212989], [2.47688, 2.761082, 18.354096], [1.296931, 1.607063, 4.349443], [1.28429, 1.628725, 12.485208], [1.262581, 1.706803, 20.617206], [4.174737, 1.419997, 4.068725], [4.157939, 1.450142, 12.216785], [4.143659, 1.498879, 20.330954], [1.498871, 4.320395, 4.045191], [1.473724, 4.342259, 12.137331], [1.521193, 4.438165, 20.378178], [4.365909, 4.13712, 3.772115], [4.347374, 4.163676, 11.868908], [4.409211, 4.177118, 19.977686], [5.540538, 5.373853, 6.081745], [5.517083, 5.389149, 14.197448], [3.137928, 3.05672, 6.026683], [3.103308, 3.087451, 14.141128], [3.120081, 3.167316, 22.273851], [-0.007343, -0.007211, -0.03069], [5.699888, 0.019467, 8.118039], [5.670987, 0.037443, 16.249824], [2.832888, 2.886467, 8.118039], [2.790568, 2.907164, 16.241164], [5.712643, 0.0027, 4.056976], [5.682832, 0.029201, 12.177058], [5.67267, 0.037143, 20.331447], [2.863168, 2.889874, 4.065966], [2.815832, 2.896201, 12.177058], [2.763801, 2.86002, 20.313103], [2.88944, 5.701, 2.058257], [2.874169, 5.720952, 10.192773], [2.859699, 5.715758, 18.348886], [0.112952, 2.767781, 2.175205], [0.060233, 2.835211, 10.262011], [-0.028496, 2.827405, 18.371789], [2.788258, 0.058345, 6.040124], [2.757495, 0.071449, 14.161344], [5.62037, 2.944253, 5.979513], [5.57143, 2.95719, 14.092106], [5.512475, 3.001795, 22.157085], [0.967759, 1.841645, 23.961412], [1.06471, 1.760231, 32.59965], [1.067136, 1.761449, 41.007725], [3.899734, 1.20226, 24.500551], [3.93171, 1.213837, 33.091712], [3.937806, 1.216466, 41.490288], [4.041007, 1.168085, -0.044062], [1.674456, 4.69979, 24.27667], [1.614674, 4.627231, 32.59965], [1.624606, 4.633632, 41.041986], [4.471375, 4.075075, 24.644625], [4.481674, 4.080837, 33.091712], [4.488214, 4.077466, 41.509811], [4.616579, 4.011088, 0.433323], [0.250884, 0.095048, 26.495677], [0.257316, 0.104784, 34.949896], [0.251852, 0.12986, 43.363403], [2.43257, 2.97019, 26.476321], [2.422068, 2.971784, 34.949896], [2.436794, 2.966633, 43.368727], [1.073614, 1.747615, 28.879395], [1.06471, 1.760231, 37.300142], [1.054608, 1.764629, 45.746261], [3.946753, 1.22466, 28.413967], [3.93171, 1.213837, 36.80808], [3.937723, 1.218411, 45.317693], [1.624662, 4.631187, 28.823365], [1.614674, 4.627231, 37.300142], [1.633459, 4.646999, 45.604431], [4.477922, 4.080742, 28.328867], [4.481674, 4.080837, 36.80808], [4.474676, 4.081946, 45.1907], [5.388995, 5.453547, 22.345256], [5.303869, 5.685534, 30.726018], [5.289068, 5.736284, 39.158326], [5.362795, 5.589453, 47.572822], [3.113562, 2.944059, 30.724151], [3.124316, 2.869284, 39.158326], [3.061932, 3.144669, 47.57947], [5.638777, 0.05952, 24.401218], [5.640192, 0.053534, 32.845681], [5.635675, 0.055853, 41.258836], [2.718546, 2.875647, 24.347925], [2.773192, 2.920534, 32.845681], [2.776389, 2.911616, 41.260265], [2.893471, 2.860975, 0.007711], [5.632577, 0.062635, 28.614234], [5.640192, 0.053534, 37.054111], [5.637342, 0.033168, 45.461671], [2.761094, 2.893166, 28.610861], [2.773192, 2.920534, 37.054111], [2.763996, 2.900401, 45.472792], [2.729378, 5.577137, 26.482175], [2.761296, 5.685621, 34.949896], [2.733667, 5.637628, 43.377723], [5.585366, 2.886421, 26.47611], [5.652088, 2.818621, 34.949896], [5.647315, 2.815621, 43.361614], [2.806499, -0.093045, 22.345594], [2.771107, 0.089632, 30.710951], [2.785088, 0.155447, 39.158326], [2.78003, -0.010583, 47.558993], [5.611371, 3.029725, 30.732413], [5.628296, 3.022447, 39.158326], [5.620212, 2.962389, 47.614102]]}}, "run_times": ["r²SCAN relaxation of a strained layer in the DFT code, 4 runs (20 atoms): 56 to 128 s each on 16 vCPUs (Intel Xeon).", "r²SCAN bands and permittivity of a strained layer in the DFT code, 2 runs (20 atoms): 92 to 225 s each on 16 vCPUs (Intel Xeon).", "r²SCAN, HSE06, dielectric-dependent hybrid and spin–orbit levels of a strained layer in the DFT code, 2 runs (20 atoms): 211 to 395 s each on 16 vCPUs (Intel Xeon).", "r²SCAN relaxation of the superlattice (120 atoms): 431 s on 16 vCPUs (Intel Xeon)."]}